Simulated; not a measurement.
{"material": "amorphous In₆₃Sn₃₇ oxide", "nominal_atomic_percent": {"In": 23.46, "O": 62.76, "Sn": 13.78}, "how_its_cells_were_made": "The learned potential PET-MAD-S 1.6 cooled 6 melts of about 102 atoms (starting temperature 3400 to 4000 K) at 75 to 89 K/ps, with its pressure corrected to DFT's, to 45% of their starting temperature, and then to 300 K in a few ps. VASP, in r²SCAN+rVV10 without spin, then relaxed each glass's atoms and volume at 0 K. Springs kept the hot anions from pairing. So fast a quench leaves more disorder than a real glass has, and the composition may really crystallise or unmix.", "cell": "Number 5 of 6. One cell's values scatter about the glass's.", "atoms_in_the_cell": {"In": 24, "O": 64, "Sn": 14}, "structure": {"method": "A learned potential's quench, last relaxed in r²SCAN+rVV10 by our DFT code.", "cubic_cell_side_angstrom": 11.038, "positions_angstrom": {"In": [[0.93, 5.77, 3.33], [1.04, 7.15, 6.36], [9.55, 7.83, 9.43], [9.2, 4.8, 4.61], [6.5, 7.21, 6.57], [3.52, 8.03, 4.36], [3.87, 2.43, 10.06], [3.59, 4.42, 4.51], [8.98, 4.72, 0.67], [9.46, 2.66, 7.53], [2.93, 5.5, 0.82], [9.67, 8.38, 4.5], [7.66, 10.19, 7.0], [4.73, 1.02, 5.07], [6.78, 3.31, 2.75], [6.15, 1.0, 0.92], [5.81, 9.27, 9.4], [6.37, 6.37, 2.68], [8.09, 0.99, 4.44], [2.03, 10.8, 3.82], [6.37, 9.36, 4.02], [3.61, 5.24, 8.24], [2.7, 2.39, 1.91], [0.26, 2.5, 4.32]], "O": [[2.24, 1.0, 10.22], [9.67, 9.88, 8.33], [1.99, 3.28, 5.34], [5.55, 9.1, 7.25], [7.59, 3.04, 4.76], [5.61, 7.46, 4.57], [6.4, 1.25, 3.01], [2.49, 6.22, 4.63], [7.33, 7.43, 8.69], [8.02, 4.76, 9.65], [6.88, 8.4, 2.16], [10.88, 3.79, 8.95], [10.78, 0.52, 10.58], [8.78, 1.88, 9.36], [0.44, 1.52, 7.94], [7.27, 6.12, 0.75], [4.49, 9.44, 2.96], [8.43, 10.01, 3.61], [8.32, 0.3, 0.88], [8.57, 9.06, 10.74], [2.12, 3.44, 0.03], [5.19, 5.54, 6.92], [9.58, 1.73, 3.29], [5.75, 1.6, 9.83], [2.63, 9.34, 0.75], [9.91, 7.82, 2.39], [4.53, 2.38, 1.04], [5.11, 7.58, 10.42], [7.27, 3.04, 7.56], [1.33, 6.65, 1.54], [10.61, 6.52, 4.86], [5.19, 4.58, 9.68], [3.73, 9.71, 9.17], [6.48, 11.02, 5.41], [7.96, 8.54, 5.76], [4.33, 6.76, 1.87], [10.74, 4.19, 3.23], [7.36, 3.02, 0.7], [2.98, 7.93, 6.55], [10.38, 2.93, 0.6], [1.01, 0.75, 5.49], [5.58, 10.14, 0.31], [10.56, 10.19, 1.84], [10.72, 6.99, 8.01], [7.69, 5.59, 5.85], [10.25, 6.11, 10.6], [4.74, 3.04, 5.7], [3.67, 0.8, 7.03], [1.02, 1.3, 2.5], [2.46, 6.0, 9.91], [9.17, 0.6, 6.35], [7.19, 10.7, 8.91], [3.6, 10.09, 5.17], [8.15, 4.99, 2.77], [10.2, 3.45, 5.87], [0.44, 8.75, 10.5], [2.64, 4.36, 2.61], [1.62, 8.84, 3.36], [3.37, 1.34, 3.6], [0.07, 9.1, 5.77], [2.95, 3.19, 8.36], [1.71, 5.45, 7.43], [5.52, 4.7, 3.68], [1.53, 10.02, 7.95]], "Sn": [[6.5, 6.12, 10.01], [2.15, 2.09, 6.9], [6.41, 4.06, 6.07], [7.07, 3.02, 9.61], [0.76, 8.55, 1.5], [10.22, 1.13, 1.53], [8.91, 10.96, 9.91], [10.96, 10.71, 6.94], [3.51, 9.75, 7.17], [0.6, 5.61, 9.16], [8.65, 9.29, 1.69], [0.61, 2.34, 10.08], [4.56, 8.65, 1.14], [1.91, 10.05, 9.98]]}}, "density": {"method": "The volume that VASP's r²SCAN+rVV10 gave after the learned potential's quench.", "known_error": "It was 4% from the measured density (root mean square) in 45 oxide glasses and dense films.", "g_per_cm3": 6.72}, "thermal_conductivity": {"method": "Calculated by the harmonic theory of Allen and Feldman, in r²SCAN+rVV10 without spin, by our plane-wave PAW DFT code. That relaxed the cell's atoms again at its volume, to 0.003 eV/Å, and found its force constants by perturbation theory, at 500 eV and Γ. They were interpolated to 4×4×4 wavevectors, with the long-ranged forces of the Born charges. A mode's diffusivity sums its couplings to the others by the heat flux, and we gave that sum's delta function a Gaussian's standard deviation of 1 meV, which is four spacings of the lower half of the modes. The modes have Bose–Einstein statistics, and the structure is frozen at every temperature. Anharmonicity, the long free paths of sound waves, any electrons' heat and a film's interfaces are left out.", "known_error": "It usually reads low, and it failed its check on films. For about 55 bulk oxide glasses at room temperature, it gave a median 0.8 of the measured value, and 0.65 to 1.1 for eight in ten. About a quarter of those were measured as diffusivities, which we multiplied by our own heat capacities. For 19 oxide and nitride films the median was 0.8 too, but that range was 0.5 to 1.6, and it predicted the changes between one laboratory's films no better than assuming none. In–Zn and In–Ga–Zn oxides read 0.45 to 0.75, and no oxide of Hf or Zr could be checked. Other temperatures are nearly unchecked, and the cold values can be much lower still, as Si₃N₄'s was at 100 K.", "at_300_k_w_per_m_k": 0.744, "along_x_y_and_z_at_300_k_w_per_m_k": [0.754, 0.722, 0.756], "by_temperature_w_per_m_k": {"100 K": 0.414, "150 K": 0.545, "200 K": 0.636, "250 K": 0.7, "300 K": 0.744, "400 K": 0.798, "500 K": 0.826, "600 K": 0.843}}, "dielectric_response": {"method": "Perturbation theory in r²SCAN+rVV10 by our DFT code, on a shifted 2×2×2 mesh, with the ions' part from the harmonic modes at Γ. One soft mode can dominate that part in a cell.", "known_error": "These weren't themselves checked against measurements. In 356 oxide cells both constants were a median 2% above those of a method in VASP, whose static constant erred by about 25% against measured oxides. That one was 1.6 to 1.8 times too high for five of nine films with much La or Zr, and only 0.4 to 0.6 of the four highest measured constants, those of Nb₂O₅, SrTa₂O₆, LaLuO₃ and a bismuth borate.", "electronic_dielectric_constant": 4.37, "static_dielectric_constant": 14.2, "mean_born_charges_e": {"In": 3.3, "O": -2.11, "Sn": 3.99}}, "run_times": ["r²SCAN+rVV10 relaxation, perturbation theory with a field and Allen–Feldman sums in our DFT code (102 atoms): 1,044 s on 16 vCPUs (AMD EPYC)."]}